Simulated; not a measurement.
{"formula": "MgAuF6", "space_group": "C2/c", "property": "refractive index and optical absorption", "method": {"name": "r²SCAN by independent particles, moved to HSE06's gap, without excitons, local fields, phonons or spin–orbit coupling", "program": "dft", "known_error": "We have no test on magnets, and in our tests on 54 other crystals with direct gaps over 1.2 eV, it missed the refractive index measured below the gap by 3% on average."}, "notes": ["The onsets share the error of HSE06's gap. We have no test on such magnets, and in our tests on 44 magnetic insulators of 3d metals HSE06 missed the measured gap by 0.7 eV on average.", "Coordinates of k are in the reciprocal axes of the conventional cell.", "The remaining notes are on the crystal's structure and ground state.", "r²SCAN can choose the wrong magnetic order, or give one to a crystal that really has none."], "caution": "Some of these results are doubtful; see the notes after them.", "values": {"refractive_index_at_long_wavelengths": 1.78, "electronic_permittivity": 3.16, "refractive_index_at_589_nm": 1.87, "refractive_index_at_589_nm_by_polarisation": {"at 30° from a": 1.79, "along b": 1.87, "at 29° from c": 1.94}, "birefringence_at_long_wavelengths": 0.076, "birefringence_at_589_nm": 0.147, "abbe_number": null, "onset_of_direct_absorption_at_1_per_μm_eV": 2.55, "onset_above_band_gap_eV": 0.08, "onset_of_direct_absorption_at_10_per_μm_eV": 2.77, "direct_absorption_at_589_nm_per_μm": 0, "efficiency_of_an_ideal_solar_cell_0.5_μm_thick_by_direct_absorption_percent": 8.6}, "structure": {"cell": {"a": 4.888, "b": 8.642, "c": 9.437, "beta": 90.93}, "sites": [["Mg", "4e", 0, 0.3241, 0.25], ["Au", "4a", 0, 0, 0], ["F", "8f", 0.1579, 0.1549, 0.3762], ["F", "8f", 0.177, 0.4863, 0.3783], ["F", "8f", 0.1836, 0.1723, 0.8692]], "relaxed_in": "r²SCAN", "starting_structure": "a calculated one from the Alexandria database"}, "ground_state": {"method": "r²SCAN", "program": "dft", "energy_above_hull_meV_per_atom": 72, "magnetic_order": "antiferromagnetic"}, "notes_on_the_results": {"notes": ["Every transition is moved up by 1.42 eV, which makes the least direct gap 2.52 eV, as in HSE06. The band gap in HSE06 is 2.47 eV, and without phonons nothing is absorbed between the two.", "The transition across r²SCAN's least direct gap, at a point near k = (0.58, 0.23, −0.16), is forbidden or nearly so: its Kane energy 2|p|²/m is under 0.01 eV. No transition at that point up to 3.0 eV higher has a mean Kane energy of 1 eV.", "Some polarisation reaches 1 per μm at 2.54 eV, and at 2.78 eV all of them do, a spread of 0.24 eV. The first polarisation lies at 36° from c and the last at 28° from a, 81° apart. In between, the strongest absorption falls back to 1.6 per μm, at 2.70 eV.", "Up to 10 eV, the mean ε₂, smoothed by 0.1 eV, has peaks of 1.2 at 3.0 eV, 2.8 at 5.3 eV and 6.1 at 7.5 eV.", "The mean index rises by 0.1997 from 656 to 486 nm, for an Abbe number of 4.3, which doesn't count, since the crystal absorbs at or near those wavelengths.", "Sunlight (AM1.5G) offers 6.6 mA/cm² above the band gap of 2.47 eV, of which a film 500 nm thick on a mirror, with no reflection at its front, absorbs 4.3 by direct transitions. With only the radiative loss of a perfect absorber with that gap, a film's efficiency would be 8.6%. That is as uncertain as the absorption near the edge.", "The shift exceeds the gap that it corrects, so the strength of the absorption near the edge is uncertain. Where that absorption is strong, the index is uncertain too, even at long wavelengths. In a magnet one shift for all transitions is crude, and those within an ion's own shell, which colour many such crystals, are missing. If p, d or f levels of Au form a band edge, spin–orbit coupling mixes them, which can brighten a weak or forbidden transition, though not one that parity forbids, and can shrink the spread between polarisations.", "The remaining notes are on the crystal's structure and ground state.", "The crystal's relaxation began in space group P-31c with 16 atoms in the primitive cell, and didn't keep that symmetry.", "Without a U, the gap in r²SCAN of a compound with moments on an open d shell can be several times too narrow."]}, "run_times": {"this_property": ["HSE06 single point with band energies (16 atoms, 45 k-points, bands at 7 k-points, spin-polarised): 43 s on 16 vCPUs (AMD EPYC).", "r²SCAN single point with independent-particle optics (16 atoms, 240 k-points, 120-point k-mesh for the optics, 116 bands, k·p interpolation between the k-points, spin-polarised): 53 s on 16 vCPUs (AMD EPYC).", "r²SCAN single point with independent-particle optics (16 atoms, 240 k-points, 1 k-point for the optics, 21 empty bands, spin-polarised): 50 s on 16 vCPUs (AMD EPYC).", "Together these used 39 vCPU-minutes."]}}